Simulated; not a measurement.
{"what": "Modifying a surface, as before an etch: O replaced by 2 Br, on bare wurtzite ZnO(10-10)", "coverage": "4 exchanges in the cell, which is 3.0 per nm², or 1/2 for each (1×1) cell of the unreconstructed face", "series": "The coverage changes, through 1, 2, 4, 6 and 8 in the cell.", "method": "Plane-wave PAW DFT in our DFT code, with a smooth cutoff centred on 570 eV, a Γ-centred 2×2 mesh, a dipole correction, and Gaussian smearing of 0.02 eV, extrapolated to zero. Slabs and gases were relaxed in r²SCAN+rVV10. RPBE, rev-vdW-DF2 and HSE06 are single points on the r²SCAN+rVV10 structures and lattice, and of those only rev-vdW-DF2 has dispersion. The cell keeps the untreated lattice, so a modified layer can be strained. Energies have no zero-point, thermal or spin–orbit terms, and none is a barrier. Each slab's energy had a search for lower electronic states, spin-polarised ones included (a lighter one in HSE06). Each gas is the lowest of a few shapes, in each functional's own lowest spin, which needn't be the measured ground state.", "starting_surface": "Zn₆₄O₆₄, over 134.1 Å². The slab was cut from the bulk crystal, with 4 bilayers, of which the lowest 2 are held. Its back is bare and relaxed.", "search": "Basin hopping with short anneals, on the learned potentials PET-MAD-XS and PET-MAD-S (1.6), which have no spin, tried 15,054 structures, with the added atoms on the surface, in its bonds and beneath it. From the lowest, 200 more were tried on another learned potential. The lowest structures at a lower coverage (repeated at other sites) and with other added elements were also tried here, first on a learned potential. The structure shown was missed by this coverage's own search, and made from the lowest with another element in the added one's place. The surface's own atoms could move, but none was added or lost beyond the exchange, which fixes only the net composition. A structure didn't count if a molecule had come off, if two like added atoms had bonded, if one lay among the held atoms, or if it stood over 6 Å above the starting top. DFT calculated 21 of them and relaxed 15, with PET-MAD-S choosing the optimiser's steps. The lowest in this cell needn't be the real surface's form, nor one that it can reach.", "known_errors": "This surface's values haven't been checked against measurements. On elemental metals, r²SCAN+rVV10 overbound 14 measured adatoms by a mean 12% of their bonds (0.41 eV), and RPBE erred by 5%. Against nine measured enthalpies of reactions among main-group gases, the bare electronic energies were off by a mean 2% (0.16 eV) in r²SCAN+rVV10, 8% in RPBE, 5% in rev-vdW-DF2 and 2% in HSE06. Against four of tungsten's fluorides, which also lack spin–orbit coupling, r²SCAN+rVV10 overbound by a mean 7% (0.9 eV). Removal energies haven't been checked against measurements, and aren't etch rates. They can jump by several eV between coverages, with how well the hole heals. Of about 1,600 whose remaining atoms another calculation also reached, a fifth were over 10% lower with the rest in its lowest known form. RPBE's removal energies can be far below the others'. In one test each on Si, TiN and HfO₂, relaxing the slabs in RPBE at its own volume raised them by 1, 5 and 19% (up to 0.65 eV), which closed under a fifth of that difference. A second search, twice as hard and from another seed, ended over 0.05 eV a cell above or below the first in 3 of 78 plain overlayers, and in 33 of 76 rebuilt layers. Those 33 differed by a median 3% of the mean reaction energy (0.04 eV), and four by over 10%. On the same structures and one k-point, VASP differed from our DFT code by a mean 0.7% in both 173 reaction energies (0.01 eV) and 100 removal energies (0.03 eV). Lower structures can still have been missed. A rebuilt layer's shift of levels depends on the structure that its search ended in, which all the methods share. In 76 such layers a second search moved it by a mean 22% (0.24 eV) in r²SCAN+rVV10, and by up to 2 eV, with a change of sign. It moved 78 plain overlayers' shifts by a mean 4%, and seven of those by 0.05 to 0.5 eV.", "lowest_structure_in_r²SCAN+rVV10": "Back bonds broken in the cell, besides those of the atoms that were exchanged: 2. Added atoms that lie beneath a neighbour: 0. Atoms other than H, N, O, S and halogens that lie over 1.2 Å from the starting places that they best match: 2 Zn (up to 5.3 Å; 2 lifted by over 1.5 Å, and at most 1.8). New bonds among the surface's own atoms: 4 Zn–O.", "reaction_energies_eV (negative is downhill)": [{"reaction": "O(surface) + 2 HBr(g) → 2 Br(surface) + H₂O(g)", "mean_from_the_starting_surface": {"r²SCAN+rVV10": -2.85, "RPBE": -2.08, "rev-vdW-DF2": -2.56, "HSE06": -2.57}, "methods_on_its_sign": "they agree", "mean_from_2_to_4_in_the_cell": {"r²SCAN+rVV10": -2.8, "RPBE": -1.89, "rev-vdW-DF2": -2.49, "HSE06": -2.46}}, {"reaction": "O(surface) + Br₂(g) → 2 Br(surface) + 1/2 O₂(g)", "mean_from_the_starting_surface": {"r²SCAN+rVV10": -1.41, "RPBE": -0.67, "rev-vdW-DF2": -1.02, "HSE06": -1.04}, "methods_on_its_sign": "they agree"}], "taking_off_an_atom": {"about": "The energy to take one atom of the surface into the gas, alone or with ligands from within 5 Å. PET-MAD-S ranked up to 12 unlike atoms that have enough within that reach, mostly with only their own and the nearest others, and DFT relaxed what the easiest of those left behind. That had no further search, so each value is an upper bound on its reaction's energy in this cell. A lone atom was taken from a modified site. Bonds and moves are net changes, since a like atom can drop into the hole. Only these products were tried.", "from_this_surface": [{"leaves_as": "ZnBr₂(g)", "its_unpaired_electrons_in_r²SCAN+rVV10": 0, "energy_eV": {"r²SCAN+rVV10": 2.72, "RPBE": 0.92, "rev-vdW-DF2": 2.18, "HSE06": 1.82}, "methods_on_the_sign": "they agree", "bonds_cut": {"Zn–O": 2, "Zn–Br": 2}, "its_ligands": "It had 2 of its 2 ligands already.", "atoms_tried": 12, "largest_move_of_the_rest_Å": 1.39}]}, "the_modified_layer": {"about": "All in r²SCAN+rVV10, as means over each group. For the surface's own atoms, two numbers are the values before and after the modification. Bonds are judged by distance. A back bond joins two of the starting surface's atoms, other than H and terminal groups, and counts as broken once it's 25% longer or another atom has gone into it. ICOHP (more negative for a stronger covalent bond, and not a bond energy) and the bond order ICOBI come from our DFT code's own, still provisional projection, and compare only between bonds of the same elements. Bader's charges are left out where their basins are in doubt. Löwdin's depend on the projection, and show only trends.", "added_atoms": [{"atoms": "6 Br, bonded to 2 Zn", "height_over_those_Å": 1.58, "Bader_charge_e": -0.53, "Löwdin_charge_e": -0.53, "Br–Zn": {"length_Å": 2.445, "range_Å": [2.34, 2.58], "ICOHP_eV": -1.71, "ICOBI": 0.28}}, {"atoms": "2 Br, bonded to 3 Zn", "height_over_those_Å": 1.42, "Bader_charge_e": -0.54, "Löwdin_charge_e": -0.52, "Br–Zn": {"length_Å": 2.548, "range_Å": [2.45, 2.71], "ICOHP_eV": -1.3, "ICOBI": 0.21}}], "lowest_and_highest_added_atom_over_the_starting_top_Å": [-0.46, 2.41], "mean_distance_to_the_nearest_like_added_atom_Å": {"Br": 3.62}, "the_surface's_atoms": [{"atoms": "10 Zn, bonded to 1 Br of the added atoms", "rise_Å": 0.11, "Bader_charge_e": [1.27, 1.24], "change_of_Löwdin_charge_e": -0.03, "back_bonds_an_atom": {"before": 3.6, "kept": 3.0, "lost_in_the_exchange": 0.6}, "kept_back_bonds": {"to": "O", "length_Å": [1.936, 1.947], "ICOHP_eV": [-2.18, -2.11], "ICOBI": [0.281, 0.268]}}, {"atoms": "2 Zn, bonded to 2 Br of the added atoms", "rise_Å": 0.22, "Bader_charge_e": [1.27, 1.18], "change_of_Löwdin_charge_e": -0.07, "back_bonds_an_atom": {"before": 3.5, "kept": 2.0, "lost_in_the_exchange": 1.5}, "kept_back_bonds": {"to": "O", "length_Å": [1.96, 1.947], "ICOHP_eV": [-1.97, -2.04], "ICOBI": [0.248, 0.265]}}, {"atoms": "2 lifted Zn, bonded to 2 Br of the added atoms", "rise_Å": 1.75, "Bader_charge_e": [1.24, 1.16], "change_of_Löwdin_charge_e": -0.06, "back_bonds_an_atom": {"before": 3.0, "kept": 0.0, "broken": 1.0, "lost_in_the_exchange": 2.0, "new": {"O": 2.0}}}], "broken_back_bonds_in_the_cell": 2}, "levels_eV": {"about": "The edges are the highest filled and lowest empty levels on the mesh, from the vacuum over the top face. The whole slab's are often states of its untreated back, so the upper half's take only levels with a third or more of their weight above about the starting slab's middle, and can jump by 1 eV or more as a level crosses that share. They are a thin slab's, which may be surface states, and aren't the bulk's ionisation energy or electron affinity.", "edges": {"r²SCAN+rVV10": {"before": {"whole_slab": [-5.91, -4.65], "upper_half": [-5.91, -4.65]}, "after": {"whole_slab": [-6.32, -4.95], "upper_half": [-6.43, -4.95]}}, "HSE06": {"before": {"whole_slab": [-6.7, -4.17], "upper_half": [-6.7, -4.17]}, "after": {"whole_slab": [-7.2, -4.56], "upper_half": [-7.22, -4.56]}}}, "rise_of_the_vacuum_level_over_the_held_atoms'_potential": {"r²SCAN+rVV10": 0.39, "RPBE": 0.41, "rev-vdW-DF2": 0.29, "HSE06": 0.48}}, "other_structures": {"others_that_r²SCAN+rVV10_relaxed_to_within_0.01_to_0.2_eV_a_cell": 0, "some_with_other_sites_or_bonds (which needn't be the next lowest)": [{"r²SCAN+rVV10_energy_above_this_one_eV_a_cell": 0.21, "added_atoms": "4 Br bonded to 2 Zn; 3 Br bonded to 3 Zn; 1 Br bonded to 3 Zn, with at least one of those over 0.6 Å above it. Broken bonds of the surface's own: 1. New ones: 2."}, {"r²SCAN+rVV10_energy_above_this_one_eV_a_cell": 0.7, "added_atoms": "4 Br bonded to 2 Zn; 4 Br bonded to 3 Zn. Broken bonds of the surface's own: 0. New ones: 4."}]}, "structure": {"about": "Relaxed in r²SCAN+rVV10, in Cartesian Å, and without its 64 deepest atoms.", "cell": [[12.903, 0.0, 0.0], [0.0, 10.392, 0.0], [0.0, 0.0, 29.0]], "added": ["Br 2.28 7.77 13.72", "Br 2.34 1.47 13.70", "Br 5.93 6.88 13.60", "Br 6.04 2.52 13.57", "Br 11.45 10.33 12.24", "Br 7.93 10.06 12.19", "Br 1.65 4.59 12.05", "Br 9.79 7.31 10.86"], "others": ["Zn 3.06 9.80 12.75", "Zn 6.36 4.76 12.71", "O 4.63 9.66 11.49", "Zn 1.70 2.22 11.44", "O 7.87 4.35 11.40", "Zn 5.00 7.72 11.39", "O 11.24 4.26 11.30", "Zn 1.67 7.72 11.29", "Zn 4.88 2.59 11.27", "O 5.03 4.51 11.21", "Zn 7.94 2.43 11.20", "O 1.80 9.70 11.17", "Zn 11.36 2.41 11.13", "Zn 9.57 4.88 10.64", "Zn 6.21 10.26 10.49", "Zn 12.56 5.31 10.48", "Zn 9.64 10.29 10.47", "Zn 3.44 5.23 10.42", "O 3.35 7.15 10.41", "Zn 0.16 10.27 10.39", "O 3.30 1.91 10.37", "O 9.61 1.88 10.36", "O 0.16 1.87 10.34", "O 0.19 7.10 10.33", "O 6.37 1.81 10.27", "O 6.41 7.15 10.26", "Zn 6.57 5.28 10.17", "Zn 3.33 10.34 10.15", "O 9.64 4.54 8.63", "O 9.68 9.75 8.62", "O 6.44 9.75 8.60", "O 12.88 4.56 8.60", "O 3.21 4.56 8.59", "O 12.87 9.71 8.55", "Zn 0.01 7.71 8.54", "Zn 3.25 7.70 8.52", "Zn 0.04 2.61 8.51", "Zn 3.22 2.60 8.50", "Zn 9.67 2.58 8.49", "Zn 6.46 7.77 8.48", "Zn 9.70 7.76 8.48", "Zn 6.45 2.53 8.45", "O 6.47 4.48 8.40", "O 3.24 9.68 8.38", "Zn 11.26 5.15 7.66", "Zn 1.58 5.18 7.65", "Zn 8.06 10.35 7.65", "Zn 11.28 10.38 7.63", "Zn 4.82 5.17 7.61", "Zn 1.58 10.36 7.60", "Zn 8.11 5.19 7.60", "O 11.31 1.96 7.59", "Zn 4.88 10.38 7.58", "O 1.62 1.94 7.57", "O 11.29 7.13 7.56", "O 8.10 7.16 7.56", "O 4.81 1.94 7.55", "O 1.63 7.14 7.55", "O 8.08 1.92 7.55", "O 4.85 7.13 7.53"]}, "run_times": ["r²SCAN+rVV10 relaxation of the starting surface in our DFT code, with other functionals' single points (128 atoms): 846 s on 16 vCPUs (AMD EPYC).", "r²SCAN+rVV10 relaxations of a gas in our DFT code, with other functionals' single points, 5 runs (2 to 3 atoms): 143 to 800 s each on 8 vCPUs (AMD EPYC).", "relaxations with the treatment undone, on the learned potential PET-MAD-S (1.6): 116 s on 16 vCPUs (AMD EPYC).", "HSE06 single points in our DFT code, from r²SCAN+rVV10's states (128 atoms): 46 s on one H200.", "basin hopping on the learned potentials PET-MAD-XS and PET-MAD-S (1.6), 2 runs (132 atoms): 1,986 to 2,086 s each on 16 vCPUs (AMD EPYC).", "random changes to structures, with no calculation: 8 s on 4 vCPUs (Intel Xeon).", "relaxations with a learned potential, and not DFT, 3 runs (132 atoms): 2 to 25 s each on one shared H100.", "r²SCAN+rVV10 relaxations of a coverage's candidates in our DFT code, with other functionals' single points, 2 runs (132 atoms): 539 to 2,379 s each on 16 vCPUs (AMD EPYC).", "r²SCAN+rVV10 relaxations of the surfaces that products leave behind, in our DFT code, with other functionals' single points (129 atoms): 762 s on 16 vCPUs (AMD EPYC).", "HSE06 single points in our DFT code, from r²SCAN+rVV10's states (132 atoms): 87 s on one H100."]}